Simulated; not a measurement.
{"material": "amorphous SiO₂/largely crystalline HfO₂ with an oxide layer of 50% Be and 50% P, at 3.6×10¹⁴ cations/cm²", "family": "thinner and thicker dipole layers between amorphous silica and largely crystalline hafnia", "design": {"dopant": "P", "codopant": "Be", "share": 50, "cations": 4}, "added_cations_1e14_per_cm2": {"Be": 1.81, "P": 1.81}, "method": "Learned potentials made this structure. NEP89 quenched the two films, and PET-MAD relaxed them, and then, with every mass set to 25 u, melted the middle of the stack at 5000 K, held it at 3200 K for 4.5 ps, cooled it to 1400 K in 9 ps and then to 100 K, and relaxed it. r²SCAN at 500 eV (PAW, Γ point, dipole correction) then relaxed it for up to 12 steps, towards 0.12 eV/Å. Atoms tagged 0 stayed where the potentials put them, and those tagged 2 moved as one body. The undoped stacks' and crystalline oxides' values were calculated beforehand in the DFT code, with the same PAW files. A threshold shift is the vacuum step of a blank, which is the same stack with a layer of HfO₂, less this stack's. In trials with P alone, at eight cations a cell, no chain of bonds joined the silica to the hafnia in 3 of 16 cells. The shift of such a cell is that of two separate faces with the oxide between them, and not of a bonded gate stack. The blank's layer has as many cations as this one. What HSE06 adds to the blank is taken from a blank with eight. No cell was tested for whether bonds still join the silica to the hafnia.", "check_against_measurements": "At this dose the method failed its check. With La, Al and Y, mean shifts from the blank were 0.165 V off, where predicting no shift gives 0.166, though the three came out in the measured order. From the stack with no layer, which wasn't the check's zero, they were 0.05 V off. The measured values were interpolated or scaled from other doses, and the other elements and quantities are unchecked at this one. No measured shift was compared for Be. No measured shift was compared for P.", "limits": "There is no silicon channel, gate metal or fixed charge, and the layer was put at the interface by hand. The potentials have no explicit long-range electrostatics. PET-MAD's energies favour large dipoles more than r²SCAN's do, so it probably exaggerates differences between layers. The slab's free faces can set its gap. The melt's height is fixed by an assumed volume for each oxide, which the added thickness mostly repeats.", "note": "This is one small glass. Its step scatters from glass to glass by 0.6 to 1.2 V, depending on the layer, so only the mean of many is a prediction. A state's shares are as the DFT code divides it among the atoms, and another division would give other shares.", "zero_of_the_shifts": "The blank only adds HfO₂ to HfO₂, which should shift nothing, yet its vacuum step lies 0.21 ± 0.05 V from that of the stack with no layer, for an unknown cause. So the zero of these shifts is unsure by about that much, and those from the blank were mostly more negative than the measured ones. This layer's mean shift is negative from the blank and positive from the stack with no layer, so the calculation doesn't show which way it moves a threshold.", "threshold_shift_of_all_cells_V": {"mean": -0.17, "standard_error": 0.089, "cells": 127, "mean_from_the_stack_with_no_layer": 0.041}, "r2SCAN": {"vacuum_step_hafnia_less_silica_eV": 0.462, "slab_gap_eV": 2.561, "highest_filled_state_shares": {"Si": 0.01, "O": 0.94, "Hf": 0.03, "Be": 0.02, "P": 0.0}, "lowest_empty_state_shares": {"Si": 0.43, "O": 0.56, "Hf": 0.0, "Be": 0.0, "P": 0.0}, "threshold_shift_V": -2.048, "largest_force_left_eV_per_angstrom": 0.098, "dopants": {"Be": {"effective_coordination_number": 2.93, "oxygen_bond_angstrom": 1.52, "share_of_its_oxygens_on_Si": 0.67, "share_of_its_oxygens_on_Hf": 0.67}, "P": {"effective_coordination_number": 3.91, "oxygen_bond_angstrom": 1.542, "share_of_its_oxygens_on_Si": 0.25, "share_of_its_oxygens_on_Hf": 0.75}}, "Si_O_Si_bridges": 40, "oxygens_on_one_Si": 16, "O_O_bonds": 0}, "structure_from_the_learned_potentials": {"cell_angstrom": [10.5, 10.5, 28.0], "elements": "Si Si Si Si O Si O O O O O O O O Si O Si O O O O Si Si O Si O Si Si O Si O Si O O Si O O Si Si O Si O O O Si O Si O O O O O O O O Si O O O Si O O O O O O Si O O O Si O O O O Hf Hf Hf O O Hf O Hf O Hf O O Hf O O Hf Hf O O Hf Hf O O Hf Hf O O O O Hf O O Hf O Hf O O Hf O O O O O O O Hf O O O O Hf Hf O O O O O Hf Hf O O O O O O O O Hf Hf O O Be O O P O P Be O O", "tags": "10110101010010101001100110010000001010010001110011011111001011010101111012222222211112211112212111111122111221212121221211121121221112221212222211111111111", "positions_angstrom": [[6.792, 7.994, 13.752], [0.029, 0.477, 6.406], [5.926, 1.231, 11.082], [2.112, 2.098, 10.236], [0.359, 4.674, 5.766], [9.804, 3.212, 11.408], [9.82, 3.483, 7.788], [9.068, 2.321, 12.459], [0.684, 6.24, 7.976], [6.948, 8.786, 12.27], [0.181, 1.954, 5.754], [3.672, 9.9, 8.058], [1.467, 8.95, 12.181], [10.15, 7.222, 5.777], [4.695, 3.695, 9.722], [7.643, 7.976, 5.855], [10.031, 6.632, 9.033], [6.54, 6.491, 7.653], [8.519, 3.264, 5.486], [5.269, 0.105, 10.099], [8.628, 1.052, 14.611], [5.299, 6.483, 8.665], [2.772, 0.63, 7.456], [5.448, 7.046, 13.849], [7.994, 9.695, 11.428], [7.267, 3.893, 7.708], [9.726, 9.904, 8.926], [2.782, 9.885, 11.845], [4.418, 3.445, 8.157], [9.18, 8.419, 6.282], [9.658, 9.838, 5.606], [4.358, 3.107, 6.586], [4.987, 6.878, 5.575], [2.139, 1.494, 8.684], [1.457, 6.751, 15.053], [1.559, 10.446, 6.614], [6.89, 9.057, 14.997], [0.732, 6.16, 6.346], [6.57, 6.749, 6.065], [5.267, 8.02, 9.219], [3.713, 6.039, 6.237], [9.44, 8.628, 7.901], [3.912, 6.239, 7.841], [5.807, 2.65, 10.285], [4.398, 9.383, 9.455], [10.392, 7.329, 10.403], [8.556, 4.02, 8.663], [9.779, 0.637, 7.85], [7.447, 0.718, 11.373], [3.743, 10.113, 13.059], [2.232, 6.563, 5.844], [0.661, 2.724, 10.622], [5.279, 5.254, 9.769], [9.447, 9.296, 12.046], [8.723, 3.447, 10.15], [0.227, 8.791, 11.221], [7.074, 5.351, 5.415], [8.817, 5.601, 8.986], [3.955, 1.83, 14.679], [9.993, 3.36, 6.177], [10.287, 4.537, 12.348], [2.401, 0.88, 11.249], [3.708, 4.437, 5.889], [0.492, 9.722, 9.866], [3.584, 1.677, 6.498], [7.871, 6.832, 13.972], [7.146, 3.866, 6.083], [3.252, 3.289, 10.392], [3.311, 9.014, 10.561], [8.38, 9.606, 9.803], [4.249, 9.769, 17.642], [5.812, 2.971, 5.853], [0.545, 7.923, 18.216], [0.719, 6.64, 22.532], [7.722, 6.64, 22.525], [4.222, 0.021, 21.055], [5.971, 2.686, 22.155], [7.721, 0.023, 21.056], [5.971, 4.156, 20.763], [9.474, 6.684, 20.57], [9.47, 2.685, 22.162], [5.545, 1.49, 12.646], [6.121, 1.634, 18.525], [6.438, 3.077, 15.328], [2.509, 1.784, 18.321], [5.972, 6.684, 20.57], [9.472, 4.156, 20.771], [1.233, 9.478, 17.034], [9.052, 0.06, 16.863], [4.178, 5.871, 18.783], [7.198, 9.445, 16.905], [7.722, 5.271, 21.052], [7.717, 3.833, 22.583], [9.594, 5.32, 16.92], [0.722, 5.273, 21.058], [7.323, 2.501, 13.567], [6.295, 5.743, 16.551], [5.45, 8.539, 17.723], [0.602, 4.042, 16.885], [4.41, 3.223, 15.833], [0.803, 5.411, 18.919], [1.799, 5.879, 16.476], [2.468, 1.436, 20.573], [2.47, 9.409, 20.771], [9.396, 1.545, 18.484], [0.535, 0.369, 15.492], [7.773, 2.663, 18.397], [0.719, 0.023, 21.058], [5.973, 1.433, 20.572], [6.101, 6.56, 18.247], [2.468, 6.687, 20.574], [2.949, 0.246, 16.974], [4.221, 5.272, 21.054], [5.604, 0.284, 16.996], [4.223, 6.638, 22.528], [4.495, 2.659, 18.015], [9.47, 9.408, 20.766], [4.222, 3.831, 22.581], [2.444, 3.128, 16.794], [5.972, 9.405, 20.766], [6.68, 5.284, 14.583], [7.652, 0.127, 18.917], [2.707, 6.738, 14.099], [0.721, 1.39, 22.533], [7.711, 5.569, 19.02], [9.437, 6.563, 18.377], [2.471, 2.685, 22.158], [0.623, 2.76, 18.549], [7.72, 9.082, 22.583], [0.718, 9.083, 22.583], [3.022, 8.53, 17.716], [0.623, 3.818, 14.74], [2.326, 6.676, 18.379], [2.47, 7.935, 22.159], [4.222, 9.08, 22.582], [0.721, 3.833, 22.585], [7.942, 7.828, 17.775], [7.721, 1.39, 22.532], [4.226, 0.18, 19.029], [4.22, 1.389, 22.527], [2.471, 4.158, 20.769], [9.471, 1.436, 20.576], [5.972, 7.934, 22.155], [9.47, 7.934, 22.156], [8.724, 4.341, 14.371], [4.518, 4.888, 14.754], [4.317, 0.942, 13.543], [9.782, 2.309, 16.488], [6.639, 4.143, 12.895], [9.664, 0.973, 15.681], [0.111, 6.146, 14.232], [10.151, 4.683, 13.942], [4.113, 6.28, 14.191], [1.042, 8.22, 15.534], [0.788, 0.248, 18.718]]}, "structure_after_r2SCAN": {"cell_angstrom": [10.5, 10.5, 28.0], "elements": "Si Si Si Si O Si O O O O O O O O Si O Si O O O O Si Si O Si O Si Si O Si O Si O O Si O O Si Si O Si O O O Si O Si O O O O O O O O Si O O O Si O O O O O O Si O O O Si O O O O Hf Hf Hf O O Hf O Hf O Hf O O Hf O O Hf Hf O O Hf Hf O O Hf Hf O O O O Hf O O Hf O Hf O O Hf O O O O O O O Hf O O O O Hf Hf O O O O O Hf Hf O O O O O O O O Hf Hf O O Be O O P O P Be O O", "tags": "10110101010010101001100110010000001010010001110011011111001011010101111012222222211112211112212111111122111221212121221211121121221112221212222211111111111", "positions_angstrom": [[6.677, 8.005, 13.259], [0.029, 0.477, 6.406], [5.908, 1.241, 10.959], [2.138, 2.09, 10.228], [0.359, 4.674, 5.766], [9.822, 3.172, 11.289], [9.82, 3.483, 7.788], [9.252, 2.275, 12.44], [0.684, 6.24, 7.976], [6.803, 8.86, 11.835], [0.181, 1.954, 5.754], [3.672, 9.9, 8.058], [1.419, 8.99, 12.165], [10.15, 7.222, 5.777], [4.693, 3.71, 9.713], [7.643, 7.976, 5.855], [10.044, 6.61, 9.054], [6.54, 6.491, 7.653], [8.519, 3.264, 5.486], [5.314, 0.096, 9.988], [8.395, 0.826, 14.407], [5.299, 6.483, 8.665], [2.772, 0.63, 7.456], [5.352, 7.065, 13.274], [7.961, 9.807, 11.288], [7.267, 3.893, 7.708], [9.726, 9.904, 8.926], [2.765, 9.869, 11.844], [4.418, 3.445, 8.157], [9.18, 8.419, 6.282], [9.658, 9.838, 5.606], [4.358, 3.107, 6.586], [4.987, 6.878, 5.575], [2.139, 1.494, 8.684], [1.48, 6.83, 14.482], [1.559, 10.446, 6.614], [6.806, 9.037, 14.488], [0.732, 6.16, 6.346], [6.57, 6.749, 6.065], [5.259, 8.017, 9.194], [3.713, 6.039, 6.237], [9.44, 8.628, 7.901], [3.912, 6.239, 7.841], [5.814, 2.636, 10.154], [4.397, 9.37, 9.441], [10.373, 7.356, 10.401], [8.556, 4.02, 8.663], [9.779, 0.637, 7.85], [7.473, 0.864, 11.321], [3.726, 10.049, 13.065], [2.232, 6.563, 5.844], [0.673, 2.694, 10.514], [5.27, 5.263, 9.766], [9.363, 9.355, 11.972], [8.684, 3.332, 10.089], [0.178, 8.812, 11.227], [7.074, 5.351, 5.415], [8.817, 5.601, 8.986], [3.778, 2.0, 14.293], [9.993, 3.36, 6.177], [10.176, 4.644, 11.977], [2.445, 0.877, 11.239], [3.708, 4.437, 5.889], [0.473, 9.736, 9.875], [3.584, 1.677, 6.498], [7.787, 6.855, 13.355], [7.146, 3.866, 6.083], [3.266, 3.286, 10.392], [3.318, 9.016, 10.559], [8.326, 9.742, 9.695], [4.306, 9.88, 17.006], [5.812, 2.971, 5.853], [0.622, 8.042, 17.616], [0.79, 6.729, 21.902], [7.793, 6.728, 21.895], [4.293, 0.11, 20.424], [6.042, 2.774, 21.525], [7.792, 0.112, 20.426], [6.042, 4.245, 20.132], [9.545, 6.773, 19.939], [9.542, 2.774, 21.531], [5.482, 1.427, 12.497], [6.184, 1.75, 17.891], [6.412, 3.119, 14.948], [2.545, 1.865, 17.783], [6.044, 6.772, 19.939], [9.543, 4.245, 20.141], [1.256, 9.596, 16.42], [9.428, -0.082, 16.39], [4.242, 5.984, 18.155], [7.284, 9.586, 16.315], [7.793, 5.36, 20.422], [7.788, 3.922, 21.952], [9.649, 5.464, 16.327], [0.793, 5.362, 20.427], [7.328, 2.438, 13.291], [6.248, 5.806, 15.961], [5.541, 8.678, 17.139], [0.64, 4.174, 16.411], [4.363, 3.382, 15.375], [0.876, 5.506, 18.284], [1.867, 5.99, 15.888], [2.539, 1.525, 19.942], [2.541, 9.498, 20.141], [9.471, 1.596, 17.888], [0.552, 0.418, 14.666], [7.864, 2.734, 17.791], [0.79, 0.112, 20.428], [6.044, 1.522, 19.942], [6.164, 6.687, 17.646], [2.539, 6.776, 19.944], [2.967, 0.369, 16.384], [4.292, 5.36, 20.423], [5.642, 0.403, 16.344], [4.294, 6.727, 21.897], [4.533, 2.768, 17.508], [9.541, 9.496, 20.136], [4.293, 3.92, 21.95], [2.478, 3.314, 16.342], [6.043, 9.494, 20.135], [6.639, 5.313, 14.026], [7.698, 0.212, 18.236], [2.637, 6.697, 13.418], [0.792, 1.479, 21.902], [7.773, 5.688, 18.388], [9.487, 6.707, 17.769], [2.542, 2.774, 21.528], [0.626, 2.844, 17.998], [7.791, 9.17, 21.952], [0.789, 9.172, 21.953], [3.095, 8.632, 17.064], [0.62, 3.994, 14.282], [2.405, 6.806, 17.766], [2.541, 8.024, 21.529], [4.293, 9.169, 21.951], [0.792, 3.922, 21.955], [7.985, 7.929, 17.13], [7.792, 1.479, 21.901], [4.296, 0.27, 18.402], [4.292, 1.478, 21.896], [2.542, 4.246, 20.138], [9.542, 1.525, 19.945], [6.043, 8.023, 21.525], [9.541, 8.023, 21.525], [8.683, 4.474, 14.022], [4.498, 4.912, 14.127], [4.252, 0.944, 13.384], [9.841, 2.277, 15.873], [6.717, 4.019, 12.435], [9.722, 0.91, 15.143], [0.041, 6.313, 13.76], [10.085, 4.838, 13.561], [4.052, 6.27, 13.568], [1.15, 8.321, 14.942], [0.913, 0.355, 18.158]]}, "run_times": ["melt and quench of 2 cells with the learned potential PET-MAD, 64 runs (155 atoms): 3,953 to 5,178 s each on 4 vCPUs (AMD EPYC).", "r²SCAN relaxation, 128 runs (155 atoms): 99 to 904 s each on 16 vCPUs (AMD EPYC, Intel Xeon).", "HSE06 single point, 3 runs (155 atoms): 358 to 512 s each on 16 vCPUs (AMD EPYC)."]}